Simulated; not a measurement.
{"formula": "Tl3Sc(PO4)2", "space_group": "P-3m1", "property": "Bader charges", "method": {"name": "r²SCAN, with Bader's analysis of the density", "program": "our DFT code", "known_error": "In our tests on over 100 crystals, our DFT code's and VASP's mean charges of an element differed by 0.01 e in the median, and by about 0.3 e at most, in perchlorates, where our DFT code's match a calculation with all the electrons."}, "notes": ["A Bader charge is not an oxidation state: in a salt it's usually smaller, and in an alloy it also counts how the atoms share the space.", "Our own script averages the atoms' charges, and gives any maximum of the density on a bond between two like atoms of a non-metal or metalloid to those atoms.", "The values leave out spin–orbit coupling.", "The remaining notes are on the crystal's structure and ground state.", "The gap in r²SCAN is typically 20 to 30% too narrow, by our tests.", "With spin–orbit coupling a gap in r²SCAN is usually too narrow, so it needn't be nearer the real one than the gap without."], "values": {"mean_charges_e": {"Tl": 0.81, "Sc": 2.22, "P": 3.87, "O": -1.55}, "mean_basin_volumes_Å3": {"Tl": 26.6, "Sc": 8.3, "P": 2.7, "O": 15.0}}, "structure": {"cell": {"a": 5.493, "c": 8.17}, "sites": [["Tl", "1a", 0, 0, 0], ["Tl", "2d", "1/3", "2/3", 0.2245], ["Sc", "1b", 0, 0, 0.5], ["P", "2d", "1/3", "2/3", 0.7103], ["O", "2d", "1/3", "2/3", 0.8972], ["O", "6i", 0.1799, 0.8201, 0.6477]], "relaxed_in": "r²SCAN", "starting_structure": "a calculated one, made by putting other elements into a structure from the Materials Project or the Crystallography Open Database and relaxing it with the learned potential PET-OMat"}, "ground_state": {"method": "r²SCAN", "program": "our DFT code", "energy_above_hull_meV_per_atom": 25, "magnetic_order": "none"}, "run_times": {"this_property": ["Our DFT code, r²SCAN single point with Bader charges (14 atoms, 240 k-points): 18 s on 4 vCPUs (Intel Xeon)."]}}